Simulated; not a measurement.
{"formula": "SrC4O4·3H2O", "space_group": "P-1", "property": "electric field gradients and quadrupole couplings", "method": {"name": "r²SCAN+rVV10", "program": "dft", "known_error": "In our tests on 74 crystals, 83 quadrupole couplings of various elements lay typically 10% from the measured ones, and within 25% four times in five, though small ones can be far off."}, "notes": ["The gradients are for atoms at rest. Vzz is the tensor's principal value of largest size. A coupling is the size of eQVzz/h, for the isotope's tabulated quadrupole moment Q (Stone, IAEA, INDC(NDS)-0833, 2021). A site's number counts its element's sites in the structure's order.", "Our tests had no ²H. Where water or a CH₃, NH₃ or NH₄ group turns, a measured coupling is an average, and can be far smaller.", "The remaining notes are on the crystal's structure and ground state.", "The gap in r²SCAN+rVV10 is typically 20 to 30% too narrow, by our tests."], "caution": "Some of these results are doubtful; see the notes after them.", "structure": {"cell": {"a": 6.571, "b": 7.973, "c": 8.1, "alpha": 117.95, "beta": 95.48, "gamma": 104.98}, "sites": [["Sr", "2i", 0.0623, 0.2204, 0.3065], ["H", "2i", 0.207, 0.9134, 0.4705], ["H", "2i", 0.3147, 0.9342, 0.0548], ["H", "2i", 0.3535, 0.1058, 0.0073], ["H", "2i", 0.3694, 0.0465, 0.6779], ["H", "2i", 0.4796, 0.8018, 0.5415], ["H", "2i", 0.4931, 0.6099, 0.3769], ["C", "2i", 0.102, 0.3126, 0.8317], ["C", "2i", 0.1734, 0.4826, 0.7977], ["C", "2i", 0.2397, 0.444, 0.031], ["C", "2i", 0.3151, 0.609, 0.9937], ["O", "2i", 0.0256, 0.866, 0.2644], ["O", "2i", 0.128, 0.5107, 0.6611], ["O", "2i", 0.2395, 0.0113, 0.0228], ["O", "2i", 0.2714, 0.4233, 0.1737], ["O", "2i", 0.2739, 0.9086, 0.5814], ["O", "2i", 0.4168, 0.2695, 0.5006], ["O", "2i", 0.4448, 0.7889, 0.0906]], "relaxed_in": "r²SCAN+rVV10", "starting_structure": "a calculated one from the Materials Cloud three-dimensional crystals database, as copied in the data set Massive Atomic Diversity"}, "values": {"sites": {"Sr": {"Vzz_1e21_V_per_m2": -2.07, "asymmetry": 0.8, "isotope": "87Sr", "quadrupole_coupling_size_MHz": 15.3, "highest_NQR_line_MHz": 2.41}, "H1": {"Vzz_1e21_V_per_m2": 3.31, "asymmetry": 0.11, "isotope": "2H", "quadrupole_coupling_size_MHz": 0.229, "highest_NQR_line_MHz": 0.178}, "H2": {"Vzz_1e21_V_per_m2": 3.23, "asymmetry": 0.13, "isotope": "2H", "quadrupole_coupling_size_MHz": 0.223, "highest_NQR_line_MHz": 0.174}, "H3": {"Vzz_1e21_V_per_m2": 3.52, "asymmetry": 0.12, "isotope": "2H", "quadrupole_coupling_size_MHz": 0.243, "highest_NQR_line_MHz": 0.189}, "H4": {"Vzz_1e21_V_per_m2": 3.49, "asymmetry": 0.09, "isotope": "2H", "quadrupole_coupling_size_MHz": 0.241, "highest_NQR_line_MHz": 0.186}, "H5": {"Vzz_1e21_V_per_m2": 3.35, "asymmetry": 0.14, "isotope": "2H", "quadrupole_coupling_size_MHz": 0.232, "highest_NQR_line_MHz": 0.182}, "H6": {"Vzz_1e21_V_per_m2": 3.51, "asymmetry": 0.12, "isotope": "2H", "quadrupole_coupling_size_MHz": 0.243, "highest_NQR_line_MHz": 0.189}, "C1": {"Vzz_1e21_V_per_m2": 3.64, "asymmetry": 0.45}, "C2": {"Vzz_1e21_V_per_m2": 3.53, "asymmetry": 0.46}, "C3": {"Vzz_1e21_V_per_m2": 3.55, "asymmetry": 0.51}, "C4": {"Vzz_1e21_V_per_m2": 3.39, "asymmetry": 0.62}, "O1": {"Vzz_1e21_V_per_m2": -12.5, "asymmetry": 0.57, "Vzz_axis": "at 89° to its shortest bond (to C)", "isotope": "17O", "quadrupole_coupling_size_MHz": 7.75, "highest_NQR_line_MHz": 2.2}, "O2": {"Vzz_1e21_V_per_m2": -12.7, "asymmetry": 0.62, "Vzz_axis": "at 90° to its shortest bond (to C)", "isotope": "17O", "quadrupole_coupling_size_MHz": 7.88, "highest_NQR_line_MHz": 2.22}, "O3": {"Vzz_1e21_V_per_m2": -12.6, "asymmetry": 0.84, "Vzz_axis": "at 89° to the line to its nearest atom, an H", "isotope": "17O", "quadrupole_coupling_size_MHz": 7.78, "highest_NQR_line_MHz": 2.11}, "O4": {"Vzz_1e21_V_per_m2": -12.5, "asymmetry": 0.65, "Vzz_axis": "at 89° to its shortest bond (to C)", "isotope": "17O", "quadrupole_coupling_size_MHz": 7.73, "highest_NQR_line_MHz": 2.17}, "O5": {"Vzz_1e21_V_per_m2": -12.1, "asymmetry": 0.91, "Vzz_axis": "at 90° to the line to its nearest atom, an H", "isotope": "17O", "quadrupole_coupling_size_MHz": 7.51, "highest_NQR_line_MHz": 2.02}, "O6": {"Vzz_1e21_V_per_m2": -13.1, "asymmetry": 0.77, "Vzz_axis": "at 89° to the line to its nearest atom, an H", "isotope": "17O", "quadrupole_coupling_size_MHz": 8.09, "highest_NQR_line_MHz": 2.22}, "O7": {"Vzz_1e21_V_per_m2": -11.8, "asymmetry": 0.8, "Vzz_axis": "at 89° to its shortest bond (to C)", "isotope": "17O", "quadrupole_coupling_size_MHz": 7.27, "highest_NQR_line_MHz": 1.99}}}, "ground_state": {"method": "r²SCAN+rVV10", "program": "dft", "energy_above_hull_meV_per_atom": 165, "magnetic_order": "none"}, "notes_on_the_results": {"notes": ["By Löwdin's projections, O2's p orbital along the axis of Vzz holds 1.81 electrons, and the two across it 1.50 each on average; O3's p orbital along the axis of Vzz holds 1.90 electrons, and the two across it 1.57 each on average; O6's p orbital along the axis of Vzz holds 1.93 electrons, and the two across it 1.57 each on average. These counts move charge from anions to cations, so they compare only between sites with like neighbours, and to about 0.03 electron. In our tests such counts followed large changes of a gradient, but not always those of about 10%.", "Where the asymmetry is near 1, Vzz's sign and axis say little.", "The remaining notes are on the crystal's structure and ground state.", "Another structure of this formula, in space group P2_1, lies 45 meV per atom below the crystal."]}, "run_times": {"this_property": ["r²SCAN+rVV10 single point with electric field gradients (36 atoms, 120 k-points): 18 s on 16 vCPUs (AMD EPYC).", "r²SCAN+rVV10 single point (36 atoms, 120 k-points): 23 s on 16 vCPUs (AMD EPYC).", "Together these used 11 vCPU-minutes."]}}